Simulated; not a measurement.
{"property": "capture of carriers at a defect's level", "host": "4H-SiC", "formula": "SiC", "space_group": "P6_3mc", "defect": "an interstitial F next to an interstitial F", "symbol": "F_i–F_i", "level": "(+2/+1)", "series": ["Capture at the levels of F_i–F_i in 4H-SiC", "Capture at the (+2/+1) level of F_i in 4H-SiC, alone and with a neighbouring defect"], "method": "Every value is calculated by DFT, and not measured, in our plane-wave PAW DFT code. Each is under its method's name: the screened hybrid HSE06; DD-r²SCAN, which is r²SCAN with a share of 1/ε∞ = 0.151 of unscreened exact exchange; the middle-range hybrid HISS; or plain r²SCAN, whose gap is too narrow. The cell has 160 sites, on r²SCAN's lattice, with a shifted 2×2×2 k-mesh and smooth cutoffs centred on 510 eV (HSE06 and HISS) and 570 eV (DD-r²SCAN and r²SCAN). Each charge's start came from a search of many sites, shapes and spins in r²SCAN and HSE06, on an earlier build. HSE06 relaxed those starts. To find two states that a downhill path joins, one charge's structure is then given the other charge and relaxed. Each method relaxed both states at those spins, and followed each along the line through the minima, with closed shells kept unpolarised. Lower electronic states were searched for at both minima's structures, and not at the other points. The points take a looser SCF tolerance than the default, which moved a test's energy by under 0.2 meV. Where the carrier leaves its orbital on the defect, the difference of the two curves is extended as a straight line. Levels have Kumagai and Oba's correction (Phys. Rev. B 89, 195205), and count from that method's own band edges. The ions beyond the cell are added, as a second vibration that a point charge displaces, to the relaxation energies, Huang–Rhys factors, light, barriers and cross-sections. Cross-sections follow Alkauskas, Yan and Van de Walle (Phys. Rev. B 90, 075202), on each method's anharmonic curves. All take HSE06's electron–phonon coupling with the bands within 26 meV of the edge, uncorrected for the cell's charge, and a point charge's Sommerfeld factor at HSE06's harmonic mean mass. That analysis is by our own code. There is no spin–orbit coupling, dispersion term, vibrational entropy or narrowing of the gap by vibrations.", "lab_check": {"result": "This kind missed most of the marks that were set before it was compared with measurements. Only its levels passed. The figures are HSE06's, mostly for Si, Ge and GaN, and no gate oxide or silicon nitride was checked.", "levels": "Passed in HSE06 and DD-r²SCAN, and missed in the other two. 55 of 57 were found, and missed by 0.13 eV on average (10% of the gap), and by up to 0.67. DD-r²SCAN's missed by 0.13, HISS's by 0.18 and r²SCAN's by 0.28. Differences within a host missed by 0.14 eV, which is 90% of their mean size, though those over 0.2 eV had the right sign in 93% of pairs. The only three in oxides (Ga₂O₃ and ZnO) were all about 0.4 eV too shallow (34 to 71% of their depth). HSE06's gaps of GaN and AlN are 8% too narrow, and the other hybrids' 5 to 16% too wide. Oxides' gaps may be further off.", "relaxation_energies": "Missed. 20 were too large by 0.17 eV on average (53% of the measured mean), as an offset and not a factor, and the other hybrids' were larger still. In GaN about 0.07 eV of that comes from how the measured ones are defined. Changes within a host were good to 28%, and those over 0.1 eV had the right sign in 96% of pairs. Ten phonon energies were 37% too low, largely as they leave out the ions beyond the cell.", "light": "Missed. All 16 energies were too low, by 0.45 eV on average (17%; DD-r²SCAN's missed by 12% and HISS's by 11%) and by up to 1.3 in ZnO, though changes over 0.2 eV within a host all had the right sign. Ten widths in GaN were within 11% on average, but their order was unreliable.", "cross_sections": "Missed badly. 30 of 44 got a value. The 16 that release under three times their relaxation energy were off by a median factor of 10, and by up to 10⁵. The other 14 were off by a median factor of about 6,000, and by up to 10¹⁰ or more, nearly all too low, as were all 7 at attractive centres.", "barriers": "Missed. The cross-sections' own had a value for only 11, which missed by 0.02 eV on average, or as much as their size. Of the 16 classical barriers on the curves, 8 were under 0.1 eV, and the rest were 0.12 to 2.3 eV. So a high barrier or a small cross-section here doesn't show that the real capture is slow."}, "known_error": "A random sample, of 69 levels of 25 defects, was repeated in HSE06 in a cell about twice as large, at one k-point. In gaps over 2 eV the levels moved by 0.3% of the gap on average, the relaxation energies by 1.5% of their mean and the barriers by 5% of theirs. In narrower gaps those were 1.3%, 7% and 27%, the last mostly in a few cases. Cross-sections typically moved under twofold, but at worst by over 10⁵ (in Ge). By the later, fuller set of those repeats, about one in nine distances between the minima, and one in seven Huang–Rhys factors, moved by 10% or more. Searching 26 crossings in all coordinates changed their barriers by about 20% of their mean, and lowered 5 by over 0.1 eV. In a small cell, VASP's HSE06 repeated 172 sums of the two relaxation energies to 0.3% of their mean in the wider gaps, and to 0.5% in the narrower. In one more it ended in another electronic state, and was 55% higher. A barrier that rests on an extended curve is rough. Searching 61 defects again, with three times the random moves, found a lower state at 7 of their 183 stable charges (4%).", "definitions": "Q is the mass-weighted distance along the straight line from the higher charge's minimum (x = 0) to the lower's (x = 1). A charge's relaxation energy is its energy at the other's structure above its own minimum. Its phonon energy is from the cell's curvature along Q about that minimum, and its Huang–Rhys factor counts the phonons in its relaxation. A barrier on the curves is the least classical energy at which the two states meet, with the carrier at its band's edge. Tunnelling or a crossing off the line can make a real activation energy far lower, and a repulsive centre's field adds to it. Marcus's is (released − λ)²/4λ, for the mean relaxation energy λ, where the two are within twofold. A capture is inverted if it releases more than the final charge's relaxation energy. Light's energies are vertical ones, between the level and that band's edge. They're given where they lie in the gap and both charges keep the carrier on the defect, and don't show that it glows. A width is at half height, for a Gaussian. It takes one vibration along the line for all those in the cell, and so is narrower than they would give wherever soft and stiff ones both take part. A cross-section is for direct capture by many phonons alone, into one final structure, and is the coefficient over √(3kT/m), with the density-of-states mass. It leaves out capture through excited or hydrogen-like states, other vibrations, Auger capture and light, so a real one can be far larger. The carrier is taken to be in its band, though many oxides trap holes by themselves. A host's atom between the sites, with an empty site beside it, has sometimes just swung aside by about 1 Å, with its bonds whole. A small v is a vacancy.", "notes_with_values_in_HSE06_unless_they_name_another_method": ["Some of these results are doubtful; see the notes after them."], "band_gap_eV": {"HSE06": 3.14, "DD-r²SCAN": 3.5, "HISS": 3.68, "r²SCAN": 2.61}, "level_above_valence_band_eV": {"HSE06": 1.4, "DD-r²SCAN": 1.46, "HISS": 1.62, "r²SCAN": 0.99}, "distance_between_the_minima_u½Å": {"HSE06": 1.08, "DD-r²SCAN": 1.03, "HISS": 1.02, "r²SCAN": 1.03}, "longest_move_of_an_atom_Å": {"HSE06": 0.15, "DD-r²SCAN": 0.13, "HISS": 0.12, "r²SCAN": 0.14}, "part_of_each_relaxation_energy_from_ions_beyond_the_cell_eV": 0.09, "states": [{"charge": 2, "net_spin_μB": 0, "structure_in_HSE06": "One F lies between the sites, with 2 Si at 1.75 to 1.78 Å and 1 F at 2.05 Å. One F lies between the sites, with 2 Si at 1.67 to 1.84 Å and 1 F at 2.05 Å. One C lies 0.81 Å from a 4-fold site of C, with 1 C at 1.36 Å and 2 Si at 1.72 to 1.81 Å. A 4-fold site of C is empty, 1.04 Å from the F, 1.02 Å from the F and 3.47 Å from the C. Of the host's other atoms, these have drawn apart: Si–C from 1.89 to 2.97 Å.", "relaxation_energy_eV": {"HSE06": 0.55, "DD-r²SCAN": 0.54, "HISS": 0.58, "r²SCAN": 0.5}, "phonon_energy_meV": {"HSE06": 57, "DD-r²SCAN": 59, "HISS": 62, "r²SCAN": 57}, "Huang_Rhys_factor": {"HSE06": 8.7, "DD-r²SCAN": 8.3, "HISS": 8.6, "r²SCAN": 7.9}}, {"charge": 1, "net_spin_μB": 1, "structure_in_HSE06": "One F lies between the sites, with 2 Si at 1.75 to 1.78 Å and 1 F at 2.05 Å. One F lies between the sites, with 2 Si at 1.66 to 1.90 Å and 1 F at 2.05 Å. A 4-fold site of C is empty, 1.05 Å from the F, 1.00 Å from the F and 3.49 Å from the C. Of the host's other atoms, these have drawn apart: Si–C from 1.89 to 3.01 Å.", "relaxation_energy_eV": {"HSE06": 0.48, "DD-r²SCAN": 0.49, "HISS": 0.53, "r²SCAN": 0.44}, "phonon_energy_meV": {"HSE06": 55, "DD-r²SCAN": 57, "HISS": 61, "r²SCAN": 54}, "Huang_Rhys_factor": {"HSE06": 7.9, "DD-r²SCAN": 7.7, "HISS": 8.0, "r²SCAN": 7.3}}], "electron_capture": {"reaction": "F_i–F_i(+2) + e⁻ → F_i–F_i(+1)", "centre": "attractive", "energy_released_eV": {"HSE06": 1.74, "DD-r²SCAN": 2.05, "HISS": 2.06, "r²SCAN": 1.61}, "Marcus's_barrier_eV": {"HSE06": 0.73, "DD-r²SCAN": 1.15, "HISS": 1.03, "r²SCAN": 0.7}, "emitted_light_eV": {"HSE06": 1.26, "DD-r²SCAN": 1.56, "HISS": 1.53, "r²SCAN": 1.17}, "its_width_at_0_K_eV": {"HSE06": 0.4, "DD-r²SCAN": 0.41, "HISS": 0.44, "r²SCAN": 0.39}, "absorbed_light_that_frees_the_carrier_eV": {"HSE06": 2.29, "DD-r²SCAN": 2.58, "HISS": 2.64, "r²SCAN": 2.11}, "doubts_on_the_cross_section": "In HSE06 the capture releases over three times its relaxation energy, where one vibration gives far too little, and other routes usually take over. An attractive centre often captures much faster through its hydrogen-like states.", "direct_multiphonon_cross_section_at_300_K_cm²": {"HSE06": 4.2e-20, "DD-r²SCAN": 2.9e-22, "HISS": 1.5e-21, "r²SCAN": 1.4e-19}, "its_range_among_the_hybrids_in_decades": 2.2, "in_HSE06": {"coupling_eV_per_u½Å": 0.036, "coupling_taken_at": "F_i–F_i(+1)", "Sommerfeld_factor_at_300_K": 19.0, "coefficient_at_300_K_cm³_per_s": 8.3e-13, "cross_section_cm²": {"150 K": 4.5e-20, "450 K": 7.5e-20}, "its_activation_energy_near_300_K_eV": 0.02}}, "hole_capture": {"reaction": "F_i–F_i(+1) + h⁺ → F_i–F_i(+2)", "centre": "repulsive", "energy_released_eV": {"HSE06": 1.4, "DD-r²SCAN": 1.46, "HISS": 1.62, "r²SCAN": 0.99}, "Marcus's_barrier_eV": {"HSE06": 0.38, "DD-r²SCAN": 0.43, "HISS": 0.51, "r²SCAN": 0.15}, "emitted_light_eV": {"HSE06": 0.85, "DD-r²SCAN": 0.92, "HISS": 1.04, "r²SCAN": 0.5}, "its_width_at_0_K_eV": {"HSE06": 0.46, "DD-r²SCAN": 0.46, "HISS": 0.48}, "absorbed_light_that_frees_the_carrier_eV": {"HSE06": 1.88, "DD-r²SCAN": 1.94, "HISS": 2.15, "r²SCAN": 1.44}, "direct_multiphonon_cross_section_at_300_K_cm²": {"HSE06": 7.8e-21, "DD-r²SCAN": 3.2e-21, "HISS": 1.1e-21, "r²SCAN": 2e-19}, "its_range_among_the_hybrids_in_decades": 0.9, "in_HSE06": {"coupling_eV_per_u½Å": 0.012, "coupling_taken_at": "F_i–F_i(+2)", "Sommerfeld_factor_at_300_K": 0.0028, "coefficient_at_300_K_cm³_per_s": 7.1e-14, "cross_section_cm²": {"150 K": 7.5e-22, "450 K": 3.6e-20}, "its_activation_energy_near_300_K_eV": 0.09}}, "agreement_between_methods": {"the_level_lies": {"in the gap's lower half": "HSE06, DD-r²SCAN, HISS and r²SCAN"}, "the_lower_barrier_on_the_curves_is": {"the hole's": "HSE06, DD-r²SCAN, HISS and r²SCAN"}, "the_electron's_capture_is": {"inverted": "HSE06, DD-r²SCAN, HISS and r²SCAN"}, "the_hole's_capture_is": {"inverted": "HSE06, DD-r²SCAN, HISS and r²SCAN"}, "range_of_λ_among_the_hybrids_as_percent_of_its_mean": 8}, "atoms_in_HSE06": {"orbital_that_takes_the_carrier": "By Löwdin's projections at x = 0.5 and one k-point, which can make like atoms differ, it has 52% on C1 (mostly p) and 10% on C2 (mostly p), and 4% on the half of the atoms that is furthest from the defect.", "bonds_and_near_distances_that_change_most_Å_from_+2_to_+1": ["Si6–C2 1.916 → 1.840", "Si5–F2 1.835 → 1.904", "C1–C2 1.361 → 1.416", "Si7–C2 1.901 → 1.847", "Si8–C5 1.881 → 1.915", "Si9–C4 1.873 → 1.842"], "columns": "atom | place at x = 0, in Å from the defect's middle | move to x = 1, in Å | moments at x = 0 and 1, in μB | Bader charges likewise", "nearest_atoms": ["F1 | -1.30 0.25 -0.70 | -0.01 -0.01 -0.01 | 0.00 0.00 | -0.95 -0.96", "F2 | 0.14 1.13 0.47 | -0.01 0.00 -0.01 | 0.00 0.00 | -0.96 -0.96", "C2 | 0.51 -1.70 -0.27 | -0.05 0.00 -0.06 | 0.00 0.10 | -1.73 -1.96", "Si1 | -0.44 2.68 0.69 | 0.00 -0.01 0.00 | 0.00 0.00 | 2.96 2.96", "Si2 | 2.91 -3.17 0.67 | -0.02 0.03 0.01 | 0.00 0.06 | 2.88 2.90", "Si3 | -2.36 -0.41 0.53 | 0.00 -0.01 0.00 | 0.00 0.00 | 2.93 2.93", "Si4 | -0.65 0.58 -2.32 | 0.00 -0.01 0.00 | 0.00 0.00 | 2.94 2.94", "Si5 | 1.28 -0.29 0.70 | 0.00 -0.07 0.00 | 0.00 0.04 | 2.96 2.94", "C3 | 4.21 -2.07 -0.10 | 0.01 -0.01 0.01 | 0.00 0.04 | -2.81 -2.85", "Si6 | 0.91 -2.02 -2.12 | -0.02 0.03 0.03 | 0.00 0.04 | 2.87 2.89", "Si7 | -0.69 -2.94 0.52 | 0.01 0.05 -0.02 | 0.00 0.05 | 2.86 2.88", "C4 | 2.60 -2.99 2.52 | 0.06 -0.02 0.04 | 0.00 0.04 | -2.78 -2.83", "Si8 | 1.03 -2.06 3.07 | 0.03 -0.01 -0.05 | 0.00 0.03 | 2.85 2.84", "Si9 | 4.12 -2.04 3.09 | 0.02 -0.01 0.02 | 0.00 0.01 | 2.88 2.88", "C5 | 1.00 -2.06 4.95 | 0.01 0.00 -0.02 | 0.00 0.00 | -2.85 -2.84"]}, "curves_in_HSE06": {"columns": "x | Q in u½Å | the cell's energy in eV above its own minimum, of F_i–F_i(+2) | of F_i–F_i(+1). Brackets mark a point that the curve leaves out, as one charge's electrons are changing their state there or before it, and a dash one that wasn't obtained.", "points": ["-2.46 | -2.65 | 2.590 | (3.959)", "-1.78 | -1.92 | 1.391 | 2.715", "-1.15 | -1.25 | 0.594 | 1.689", "-0.55 | -0.60 | 0.138 | 0.912", "0.00 | 0.00 | 0.000 | 0.392", "0.25 | 0.27 | 0.029 | 0.224", "0.50 | 0.54 | 0.114 | 0.101", "0.75 | 0.81 | 0.257 | 0.026", "1.00 | 1.08 | 0.457 | 0.000", "1.59 | 1.71 | 1.137 | 0.147", "2.18 | 2.35 | 2.107 | 0.607", "2.78 | 3.00 | 3.332 | 1.402", "3.41 | 3.68 | (4.805) | 2.596"]}, "host_crystal": {"primitive_cell_Å": ["3.0779 0.0000 0.0000", "-1.5390 2.6655 0.0000", "0.0000 0.0000 10.0772"], "supercell_matrix": [[0, 4, 0], [2, -1, -1], [-5, -2, 0]], "nearest_image_Å": 12.3, "means_over_directions_in_r²SCAN": {"optical_permittivity": 6.64, "static_permittivity": 10.0, "mean_longitudinal_optical_phonon_meV": 121}, "masses_of_one_band_and_valley_in_HSE06": {"electron": {"density_of_states": 0.35, "harmonic_mean": 0.34}, "hole": {"density_of_states": 1.6, "harmonic_mean": 0.68}}}, "notes_on_the_results": {"notes_with_values_in_HSE06_unless_they_name_another_method": ["F_i–F_i(+1) is never the lowest charge (a negative U), by at least 0.61 eV: +2 and 0 are equal at 0.79 eV from the valence band's edge."]}, "run_times": ["HSE06 relaxation and search for lower electronic states in our DFT code, 3 runs (162 atoms): 26 to 28 s each on one H100.", "HSE06 in our DFT code: both charges' relaxations, the points of both curves, and the searches for lower electronic states (162 atoms): 238 s on one H100.", "HSE06 relaxation of the perfect supercell, and band edges in the primitive cell, in our DFT code (160 atoms): 17 s on one H200.", "HSE06 electron–phonon couplings with the band edges in our DFT code (162 atoms): 183 s on one H100.", "DD-r²SCAN in our DFT code: both charges' relaxations, the points of both curves, and the searches for lower electronic states (162 atoms): 368 s on one H100.", "DD-r²SCAN relaxation of the perfect supercell, and band edges in the primitive cell, in our DFT code (160 atoms): 17 s on one H200.", "HISS in our DFT code: both charges' relaxations, the points of both curves, and the searches for lower electronic states (162 atoms): 279 s on one H100.", "HISS relaxation of the perfect supercell, and band edges in the primitive cell, in our DFT code (160 atoms): 24 s on one H200.", "r²SCAN in our DFT code: both charges' relaxations, the points of both curves, and the searches for lower electronic states (162 atoms): 1,636 s on 32 vCPUs (AMD EPYC 9755).", "r²SCAN relaxation of the perfect supercell, and band edges in the primitive cell, in our DFT code (160 atoms): 28 s on 32 vCPUs (AMD EPYC)."]}